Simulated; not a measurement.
{"formula": "Bi3TaO7", "space_group": "P-1", "property": "point defect", "of": {"defect": "interstitial O"}, "method": {"name": "r²SCAN supercell at one k-point, searched from several starting structures in PBEsol, corrected for its size, and set against HSE06's band edges", "program": "VASP 6.6.1, with our DFT code for the band edges and the permittivity, and pydefect 0.10.1 for the correction"}, "notes": ["Charges from 0 to −2 were calculated, in a supercell of 66 atoms whose images lie 10.0 Å apart. There, at one mean-value k-point, away from Γ, VASP relaxed nine defect structures with PBEsol, and then, with r²SCAN, the best at each charge that the defect held. A relaxation stops, often at its first step in the second functional, once it is predicted to gain under 4 meV more in the first or 8 meV in the second, and that gain is counted. One that runs out of steps may have up to 50 meV left. The size correction (after Kumagai and Oba) uses a static permittivity of 40 to 120 by axis.", "Each charge's spin was chosen at a k-point that splits degenerate levels, and in PBEsol unless another came close there, so a higher one may be the true one. Only its likeliest places were calculated, so a lower one may have been missed. Only the nearest neighbours are listed, so longer bonds may be left out. In such a compound of Bi and Ta, HSE06's gap may be too wide as well as too narrow, and the levels' depths err with it. The edges' error also passes into the formation energies of charged states, and of those with a shallow or localised carrier.", "The remaining notes are on the crystal's structure and ground state.", "With spin–orbit coupling a gap in r²SCAN is usually too narrow, so it needn't be nearer the real one than the gap without."], "caution": "The crystal's structure or ground state is in some doubt; see the notes after the results.", "values": {"host_band_gap_eV": 3.73, "stable_charges": [0, -2], "further_charges_may_be_stable": true, "transition_levels": [{"charges": "0/-2", "above_valence_band_eV": 1.03, "below_conduction_band_eV": 2.69}], "formation_energy_with_fermi_level_at_valence_band_top_eV": {"0": 2.53, "-1": 3.57, "-2": 4.6}, "formation_energy_with_fermi_level_in_mid_gap_eV": 0.87, "growth_for_these_energies": {"favours_the_defect": "most", "chemical_potentials_from_elements_at_0_K_eV": {"O": -1.1}, "in_equilibrium_with": ["O₂ gas at 1000 K and 1 bar"]}, "opposite_growth": {"chemical_potentials_from_elements_at_0_K_eV": {"O": -2.16}, "in_equilibrium_with": ["elemental Bi", "solid Bi₄Ta₂O₁₁ from the Materials Project"], "adds_to_formation_energy_eV": 1.06}, "capture_of_a_carrier": {"charge_before": 0, "captures": "electron", "zero_phonon_line_eV": 2.69, "relaxation_energy_eV": 1.2, "mean_phonon_energy_meV": 56, "huang_rhys_factor": null, "classical_barrier_to_nonradiative_capture_eV": 0.47, "emission_peak_if_radiative_eV": 1.5, "emission_width_at_300_K_eV": 0.69}}, "structure": {"cell": {"a": 6.668, "b": 6.979, "c": 7.626, "alpha": 73.2, "beta": 88.99, "gamma": 75.71}, "sites": [["Bi", "2i", 0.2596, 0.4903, 0.3798], ["Bi", "2i", 0.267, 0.5361, 0.8718], ["Bi", "2i", 0.4866, 0.0135, 0.7562], ["Ta", "1a", 0, 0, 0], ["Ta", "1b", 0, 0, 0.5], ["O", "2i", 0.0894, 0.9333, 0.7672], ["O", "2i", 0.1055, 0.6987, 0.1249], ["O", "2i", 0.1008, 0.6979, 0.5294], ["O", "2i", 0.2748, 0.0418, 0.4347], ["O", "2i", 0.2743, 0.0522, 0.0319], ["O", "2i", 0.4734, 0.3346, 0.1298], ["O", "2i", 0.4743, 0.3807, 0.689]], "relaxed_in": "r²SCAN", "starting_structure": "a guess, made by putting other elements into another crystal's structure, and relaxing or resizing it with learned potentials"}, "ground_state": {"method": "r²SCAN", "program": "our DFT code", "energy_above_hull_meV_per_atom": 0, "magnetic_order": "none"}, "notes_on_the_results": {"notes": ["Aligned by the mean electrostatic potential, HSE06's valence-band top lies 0.49 eV below r²SCAN's, and its conduction-band bottom 0.25 eV above r²SCAN's, whose gap is 2.98 eV with the supercell's settings. These values leave out spin–orbit coupling, which narrows the ground state's gap by 0.37 eV. Unless it is said below, a deep level stays put while those edges move, so its depth changes by that edge's shift.", "The level (0/−2) takes more than one electron at once, but there the charge −1 lies 0.00 eV higher, so near that a negative U isn't shown.", "At a charge of −2, it has 3 Bi at 2.13 to 2.24 Å and 2 O at 2.56 Å, and one O atom has moved 0.8 Å away from it. At a charge of 0, it has 2 Bi at 2.00 to 2.43 Å and 1 O at 2.36 Å, and one O atom has moved 0.9 Å away from it.", "From its element at 0 K, whatever else that would form, it costs 1.10 eV less.", "At a charge of 0 the defect can capture an electron from the conduction-band bottom, which frees 2.69 eV. The atoms then move, by 6.5 amu^½ Å in mass-weighted distance, and give 1.20 eV to phonons, so the emission peaks at 1.50 eV. Of that relaxation, 0.30 eV is the correction for the cell's size, mostly for the ions' polarisation beyond it. The motion and its forces are only those within the cell. By the forces that set off that motion, the phonons' mean energy is 56 meV, and so the Huang–Rhys factor is 21. That makes the band 0.61 eV wide at half its height in the cold, and 0.69 eV at 300 K. The two states' parabolas cross 0.47 eV up, which is the classical barrier to capture without light. Any error in HSE06's gap passes into these energies. This capture is at the level (0/−1), 1.03 eV above the valence-band top and 2.69 eV below the conduction-band bottom. That isn't among the levels above, since the state at a charge of −1 misses being stable by 0.00 eV where it comes nearest. In that state, with one unpaired electron and 63% of the atoms' spin on two O and one Bi, it has 3 Bi at 2.15 to 2.46 Å and 1 O at 2.54 Å, and one O atom has moved 1.3 Å away from it. Stiff modes rule the phonons' mean energy, and far softer ones the atoms' motion, so that Huang–Rhys factor can't be trusted. The electron is taken from its band's edge, though by this method it first traps itself in this crystal, by 0.40 eV, which would lower the zero-phonon line by as much. In our tests in GaN, this method's emission peaks were 0.15 to 0.9 eV too low.", "No run was made at a positive charge, since the search stops where PBEsol shows no level of the defect's own for more holes, so such a state isn't ruled out.", "O₂ is taken as no richer than at 1000 K and 1 bar, and all else is at 0 K. With the Fermi level less than 1.43 eV below the conduction-band bottom its energy is below zero, so it would form until it had pushed the Fermi level back.", "The remaining notes are on the crystal's structure and ground state.", "Learned potentials relaxed some other structures of this formula and put them higher, and DFT didn't calculate them, so one may still be lower.", "Without spin–orbit coupling, a wide gap in r²SCAN of an oxide of Bi is typically within about 10% of the measured edge of absorption."], "on_the_method": {"known_error": "This sort of defect wasn't checked systematically, but donors' levels deeper than 0.1 eV were 0.4 eV from measured ones on average, and anion vacancies' 0.6 eV; formation energies were 0.5 eV off for Schottky and Frenkel pairs, nearly all in halides, and a like calculation of neutral oxygen vacancies was 0.8 eV off."}}, "run_times": {"this_property": ["Our DFT code, r²SCAN single point (22 atoms, 36 k-points): 19 s on 4 vCPUs (AMD EPYC).", "Our DFT code, HSE06 single point with band energies (22 atoms, 18 k-points, bands at 5 k-points): 1.8 min on 16 vCPUs (AMD EPYC).", "Our DFT code, r²SCAN single point with band energies (22 atoms, 75 k-points, bands at 4 k-points): 15 s on 16 vCPUs (Intel Xeon).", "Our DFT code, r²SCAN DFPT Γ-point phonons, permittivity and Born charges with their ground state (22 atoms, 36 k-points, further k-points of its own for the field's response): 92 s on 16 vCPUs (AMD EPYC).", "Our DFT code, r²SCAN DFPT Γ-point phonons with their ground state (22 atoms, 120 k-points): 3.4 min on 16 vCPUs (AMD EPYC).", "pydefect, finite-size charge corrections, 19 runs: 2 to 6 s each on 4 vCPUs (Intel Xeon), summing to 64 s.", "Its runs, timed or not, include those on the perfect crystal, and any on an element, but not those behind its hull of competing phases."]}}